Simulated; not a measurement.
{"formula": "Cu2Al2SeS3", "space_group": "C2", "property": "point defect", "of": {"defect": "Mg on Cu's site"}, "method": {"name": "HSE06 supercell at one k-point, with the atoms held where r²SCAN left them after a search in PBEsol, and corrected for its size", "program": "VASP 6.6.1, with our DFT code for the band gap and the permittivities, and pydefect 0.10.1 for the correction", "known_error": "Twenty donors' levels were 0.13 eV from measured ones on average, but the eight deeper than 0.1 eV were 0.3 off and the worst 1.2."}, "notes": ["Charges from +1 to −1 were calculated, in a supercell of 48 atoms whose images lie 10.0 Å apart. There, at one mean-value k-point, away from Γ, VASP relaxed ten defect structures with PBEsol, and then, with r²SCAN, the best at each charge that the defect held. A relaxation stops, often at its first step in the second functional, once it is predicted to gain under 4 meV more in the first or 8 meV in the second, and that gain is counted. One that runs out of steps may have up to 50 meV left. The size correction (after Kumagai and Oba) uses a static permittivity of 8.1 to 8.4 by axis.", "This Mg has its usual valence at a charge of +1, so at −1 the last electrons may be trapped on the host's atoms beside it, or lie in its own 3s shell. Only the nearest neighbours are listed, so longer bonds may be left out.", "The remaining notes are on the crystal's structure and ground state.", "r²SCAN puts Cu's and Ag's filled d levels too high, so such a compound's gap is typically 0.6 to 1.1 eV too narrow, and can close."], "caution": "Some of these results are doubtful; see the notes after them.", "structure": {"cell": {"a": 11.871, "b": 5.365, "c": 5.369, "beta": 116.57}, "sites": [["Cu", "4c", 0.1321, 0, 0.8676], ["Al", "4c", 0.1274, 0.5205, 0.3839], ["Se", "2a", 0, 0.2625, 0], ["S", "2b", 0, 0.7578, 0.5], ["S", "4c", 0.2501, 0.2652, 0.7413]], "relaxed_in": "r²SCAN", "starting_structure": "a calculated one from the Open Quantum Materials Database"}, "values": {"host_band_gap_eV": 2.85, "stable_charges": [1, -1], "transition_levels": [{"charges": "+1/-1", "above_valence_band_eV": 2.42, "below_conduction_band_eV": 0.43}]}, "ground_state": {"method": "r²SCAN", "program": "our DFT code", "energy_above_hull_meV_per_atom": 5, "magnetic_order": "none"}, "notes_on_the_results": {"notes": ["VASP then ran HSE06 on three of the defect's structures and on the perfect cell, with the atoms held. Those are the states that were stable in r²SCAN or might become so, and the hybrid hasn't tested any other charge. The valence-band top is the perfect cell's highest level, moved by r²SCAN's step from its k-point to the true top, and the gap of 2.8 eV is HSE06's by our DFT code.", "As the Fermi level rises through the gap, the defect's charge goes from +1 to −1. (+1/−1) lies 2.42 eV above the valence-band top and 0.43 eV below the conduction-band bottom. It takes more than one electron at once (negative U), and there the charge 0 lies 0.29 eV higher.", "Counting from the valence-band top, the study from r²SCAN's energies, in the same gap, has (+1/−1) at 2.39 eV.", "At a charge of +1, it has 3 S at 2.41 Å and 1 Se at 2.50 Å, where Cu had 3 S at 2.30 Å and 1 Se at 2.44 Å. At a charge of −1, it has 3 S at 2.42 to 2.55 Å, 1 Se at 2.50 Å and 1 Cu at 2.62 Å, where Cu had 3 S at 2.30 Å and 1 Se at 2.44 Å, and lies 0.4 Å off the site, and one Cu atom has moved 1.1 Å towards the defect's site.", "HSE06 often makes so wide a gap too narrow, by a few tenths of an eV or, in the widest, by over 2 eV, so levels may lie further from one edge or both than is given, and one just inside the true gap may be missed."]}, "run_times": {"this_property": ["Our DFT code, r²SCAN single point (8 atoms, 60 k-points): 7 s on 4 vCPUs (AMD EPYC).", "Our DFT code, HSE06 single point with band energies (8 atoms, 60 k-points, bands at 2 k-points): 55 s on 16 vCPUs (AMD EPYC).", "Our DFT code, r²SCAN single point with band energies (8 atoms, 128 k-points, bands at 4 k-points): 12 s on 4 vCPUs (AMD EPYC).", "Our DFT code, r²SCAN DFPT Γ-point phonons, permittivity and Born charges with their ground state (8 atoms, 96 k-points, further k-points of its own for the field's response): 36 s on 16 vCPUs (AMD EPYC).", "pydefect, finite-size charge corrections, 14 runs: 2 to 3 s each on 4 vCPUs, summing to 31 s.", "Its runs, timed or not, include those on the perfect crystal, and the semilocal search for the defect's structures."]}}